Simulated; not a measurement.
{"formula": "Li2NiO3", "space_group": "C2/m", "property": "band gap under pressure", "method": {"name": "r²SCAN+U (U = 2.4 eV on Ni), from cells of slightly less and more volume with the shape and atoms relaxed, at 0 K", "program": "dft", "known_error": "In our tests of r²SCAN on nine mostly stiff crystals without moments, the gap's dE/d ln V was on average 1.0 eV from the measured one and its dE/dP 7 meV per GPa, though a soft crystal's error per GPa can be many times that."}, "notes": ["The remaining notes are on the crystal's structure and ground state.", "In a compound of low-spin Fe, Co or Ni without moments, the gap in r²SCAN+U can be too wide as well as too narrow."], "values": {"gap_slope_with_pressure_meV_per_GPa": 8.6, "gap_slope_with_log_volume_eV": -1.13, "least_direct_gap_slope_with_log_volume_eV": -1.38, "hydrostatic_bulk_modulus_GPa": 132}, "structure": {"cell": {"a": 4.838, "b": 8.369, "c": 4.943, "beta": 109.28}, "sites": [["Li", "2a", 0, 0, 0], ["Li", "2d", 0, 0.5, 0.5], ["Li", "4g", 0, 0.3374, 0], ["Ni", "4h", 0, 0.1669, 0.5], ["O", "4i", 0.2185, 0, 0.725], ["O", "8j", 0.2469, 0.1787, 0.2781]], "relaxed_in": "r²SCAN+U (U = 2.4 eV on Ni)", "starting_structure": "a calculated one from the Materials Project"}, "ground_state": {"method": "r²SCAN+U", "program": "dft", "energy_above_hull_meV_per_atom": 0, "band_gap_eV": 1.65, "magnetic_order": "none"}, "notes_on_the_results": {"notes": ["With 2% less and more volume (steps of 0.02 in ln V), and the shape and atoms relaxed, the pressure changes by +2.75 and −2.53 GPa, which is a bulk modulus of 132 GPa. Each 1% of volume changes a by 0.29%, b by 0.29% and c by 0.42%, and the angles too.", "The r²SCAN+U gap changes by +23 meV when squeezed and by −22 meV when stretched, so dE/d ln V is −1.13 eV and dE/dP is 8.6 meV per GPa.", "The least direct gap changes by +28 meV when squeezed and by −27 meV when stretched, so its dE/d ln V is −1.38 eV and its dE/dP is 10.4 meV per GPa."]}, "run_times": {"this_property": ["r²SCAN+U relaxation in a fixed cell, 7 runs (12 atoms, 448 k-points): from 7 s (2 steps) to 21 s (4 steps) on 16 vCPUs (AMD EPYC), summing to 97 s.", "r²SCAN+U single point with band energies, 3 runs (12 atoms, 448 k-points): from 8 s (bands at 72 k-points) to 9 s (bands at 68 k-points) on 16 vCPUs (AMD EPYC), summing to 25 s.", "Together these used 33 vCPU-minutes."]}}